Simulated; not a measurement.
{"formula": "Ba2BiV3O11", "space_group": "P2_1/c", "property": "spin–orbit splittings at the band edges", "method": {"name": "r²SCAN with spin–orbit coupling", "program": "dft", "known_error": "In our tests on 11 semiconductors with no atom heavier than tellurium, r²SCAN's split-off energies were typically 5% under the measured ones (in Carrier and Wei, arXiv:cond-mat/0403409), while its gaps are usually too narrow, and its spin splittings have had only one test against measurement (Sakano et al., arXiv:1205.3005)."}, "notes": ["The bands, and so the gap, were made self-consistent with spin–orbit coupling, with no atom moved.", "The crystal has an inversion, which with time reversal keeps every level twofold, so no band's spins are split.", "Coordinates of k are in the reciprocal axes of the conventional cell.", "The remaining notes are on the crystal's structure and ground state.", "A real form can lie above another if it is made at high pressure or temperature. DFT can also misrank two forms, as r²SCAN puts rutile above anatase, and hcp Co above bcc.", "With spin–orbit coupling a gap in r²SCAN is usually too narrow, so it needn't be nearer the real one than the gap without."], "caution": "The crystal's structure or ground state is in some doubt; see the notes after the results.", "values": {"r²SCAN_gap_without_the_coupling_eV": 3.38, "r²SCAN_gap_with_the_coupling_eV": 3.21, "valence_top_at": "near k = (0.5, 0, −0.33)", "conduction_bottom_at": "near k = (0, 0.33, 0.5)", "valence_spin_splitting_meV": 0, "valence_spin_splitting_coefficient_α_eV_Å": 0, "conduction_spin_splitting_meV": 0, "conduction_spin_splitting_coefficient_α_eV_Å": 0}, "structure": {"cell": {"a": 5.706, "b": 7.755, "c": 24.716, "beta": 103.13}, "sites": [["Ba", "4e", 0.114, 0.265, 0.3662], ["Ba", "4e", 0.2259, 0.7565, 0.9737], ["Bi", "4e", 0.5073, -0.0016, 0.7455], ["V", "4e", 0.0595, 0.7664, 0.2986], ["V", "4e", 0.3169, 0.016, 0.5913], ["V", "4e", 0.3502, 0.0234, 0.0922], ["O", "4e", 0.1716, 0.5414, 0.8208], ["O", "4e", 0.0485, 0.549, 0.0556], ["O", "4e", 0.0866, 0.5612, 0.5589], ["O", "4e", 0.0712, 0.6315, 0.3513], ["O", "4e", 0.2397, 0.2888, 0.2422], ["O", "4e", 0.2416, 0.699, 0.2538], ["O", "4e", 0.3344, 0.2543, 0.0837], ["O", "4e", 0.3285, 0.557, 0.1572], ["O", "4e", 0.4757, 0.0738, 0.4379], ["O", "4e", 0.4322, 0.5537, 0.6582], ["O", "4e", 0.4484, 0.0469, 0.9422]], "relaxed_in": "r²SCAN", "starting_structure": "a measured one from the Crystallography Open Database"}, "ground_state": {"method": "r²SCAN", "program": "dft", "energy_above_hull_meV_per_atom": 14, "magnetic_order": "none"}, "notes_on_the_results": {"notes": ["Without the coupling, neither edge is a threefold level that lies clear of the other bands, so no split-off energy is given.", "The remaining notes are on the crystal's structure and ground state.", "The crystal's relaxation moved far from the starting structure.", "The crystal lies 14 meV per atom above another structure of this formula, one from the Materials Project in space group P2_1/c too but with its atoms arranged differently.", "The ground state's band edges weren't searched for again with spin–orbit coupling, so its gap with that may be too wide.", "Without spin–orbit coupling, a wide gap in r²SCAN of an oxide of Bi is typically within about 10% of the measured edge of absorption."]}, "run_times": {"this_property": ["r²SCAN+SOC single point with band energies (68 atoms, 12 k-points, with a search for the band edges over many further k-points): 97 s on 16 vCPUs (AMD EPYC)."]}}